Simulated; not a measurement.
{"formula": "Sc3AsP2", "space_group": "P-3m1", "property": "orbital make-up of the electronic states", "method": {"name": "r²SCAN, with Löwdin's projections of the states", "program": "our DFT code", "known_error": "In our tests on 61 crystals, our DFT code and VASP agreed within 0.05 eV on a centre and 1 point on a share nine times in ten, but another choice of orbitals often changes a share by 10 to 60% of itself, and typically moves a centre by 0.1 eV, or by 0.3 for an early metal's d and 0.7 for a metal's p."}, "notes": ["Our DFT code projects the states on free atoms' orbitals, made orthogonal by Löwdin's method, and our own script averages over energy, so counts and shares are approximate.", "A shell's centre is the mean energy of the middle 80% of its filled states, over all its element's atoms, and its marks are the means around their 10% and 90% points. Its count includes its share of the bonds, so a formally empty shell has one too.", "Energies are from the Fermi level, and states are counted down to −17 eV. A shell may have gaps between its marks, so its centre is a mean and needn't be a level. Weight in a distant band can pull a mark far out, and the centre too.", "Densities of states are of both spins, and are converged to about 5%, except beside narrow peaks and in dips. Those at the Fermi level are averaged over about 0.1 eV, so beside a steep edge they take in its tail.", "The rest of the states lies in shells that aren't named, such as most elements' outer s, or in no orbital, as between the atoms. Most metals' empty p shells aren't projected on, so their neighbours' counts and shares take in part of that weight.", "The d shell of Sc is wide enough to take in part of the neighbours' states, so its weight in the filled states and at the Fermi level can be too high."], "structure": {"cell": {"a": 3.796, "c": 9.306}, "sites": [["Sc", "1a", 0, 0, 0], ["Sc", "2d", "1/3", "2/3", 0.3268], ["As", "1b", 0, 0, 0.5], ["P", "2d", "1/3", "2/3", 0.836]], "relaxed_in": "r²SCAN", "starting_structure": "a calculated one from the Open Quantum Materials Database"}, "values": {"filled_shells": {"Sc 3d": {"electrons_per_atom": 1.8, "centre_eV": null, "lower_mark_eV": null, "upper_mark_eV": -1.2}, "As 4s": {"electrons_per_atom": 1.6, "centre_eV": -10.59, "lower_mark_eV": -11.3, "upper_mark_eV": -9.5}, "As 4p": {"electrons_per_atom": 4.1, "centre_eV": -2.47, "lower_mark_eV": -4.1, "upper_mark_eV": -1.1}, "P 3p": {"electrons_per_atom": 4.1, "centre_eV": -2.66, "lower_mark_eV": -4.2, "upper_mark_eV": -1.4}}, "states_at_the_fermi_level_per_eV_per_atom": 0.11, "mean_states_per_eV_per_atom_in_ranges_from_the_fermi_level": {"−1.5 to 0 eV": 0.3, "−0.3 to 0 eV": 0.1, "0 to 0.3 eV": 0.11, "0 to 1.5 eV": 0.25}, "shares_at_the_fermi_level_percent": {"Sc 3d": 59, "P 3p": 22, "As 4p": 15, "the rest": 4}, "states_at_the_fermi_level_per_eV_per_atom_of_its_element": {"Sc 3d": 0.13, "As 4s": 0.0, "As 4p": 0.098, "P 3p": 0.072}}, "ground_state": {"method": "r²SCAN", "program": "our DFT code", "energy_above_hull_meV_per_atom": 3, "magnetic_order": "none"}, "notes_on_the_results": {"notes": ["Part of Sc 3d lies far down, among the s bands, which pull its lower mark down to −7.6 eV, and can pull its centre too, which comes out at −2.58 eV, so neither is given as a value.", "Within 1.5 eV of the Fermi level the density of states, per eV and atom and averaged over about 0.1 eV, is highest (0.78) at the lower end of that range. Within 1.5 eV of the Fermi level it is lowest (0.10) at −0.20 eV."]}, "run_times": {"this_property": ["Our DFT code, r²SCAN single point with density of states (6 atoms, 484 k-points, 2,800-point k-mesh for the density of states): 9 s on 16 vCPUs (AMD EPYC)."]}}